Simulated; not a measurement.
{"material": "amorphous Al₀.₆Hf₀.₄O₁.₀₃N₀.₄₄ on GaN", "family": "amorphous insulators on GaN and silicon carbide", "design": {"channel": "GaN", "host": "Al", "guest": "Hf", "share": 0.4, "nitrogen": 0.3}, "what": "one cell of amorphous Al₀.₆Hf₀.₄O₁.₀₃N₀.₄₄", "formula": "Al29Hf19N21O50", "method": "Quenched from the melt with the learned potential PET-MAD, which also gave the vibrations, and relaxed with its cell in r²SCAN (our DFT code). The gap with vibrations is from one snapshot, so its difference from the gap at rest is noisy. A gap is at Γ. It passes over one filled level for every 20 anions, and up to as many empty ones that are spread over fewer than ten atoms. The optical permittivity is from r²SCAN in VASP.", "check_against_measurements": {"summary": "Barriers for holes were compared with 18 photoemission values from three groups, mostly of simple oxides on GaN. A change of insulator within one group's values was 0.63 eV off, against 1.03 eV for predicting no change, but among the metal oxides alone it was hardly better than predicting no change. Barriers for electrons failed the same check (1.6 eV off, no better than no change), and oxynitrides, the interface's own dipole and the other properties are unchecked.", "properties": {"barrier for holes": {"bar": "missed, with an error in a change of 0.63 eV, where 0.5 was allowed and predicting no change gives 1.03", "least_change_taken_as_resolved": "0.65 eV"}}, "failed": {"barrier for electrons": "an error in a change of 1.63 eV, against a bar of 0.50 and 1.60 for predicting no change"}}, "known_limit": "Against 12 measured cases on GaN and SiC, ten of this method's conduction edges were within about 0.8 eV, as often high as low. MgO's was about 3 eV too low, and that of an oxide of Al and Ti 1.5 eV too high. So a change in the barrier for electrons between insulators was no better than predicting none.", "caveats": ["By our own rule, a cell is partly crystallised if its cations' strongest Bragg peak is over half a perfect crystal's. Glassy ones have 0.15 to 0.4 of it, and some lie between.", "The hybrid's gaps of these glasses can miss those of real films by about 2 eV either way. Silica's is 9.9 eV against a measured 8.9 (Afanas'ev and Stesmans, 2000), and MgO's barriers on GaN are 2.3 eV for holes and 0.1 for electrons, against a measured 1.2 and 2.8 (Supardan and colleagues, 2019)."], "quench_ps": 13.8, "partly_crystallised": false, "density_g_cm3": 5.809, "optical_permittivity_zz": 3.838, "gap_ev": {"r2scan": 3.627, "hse06": 4.486, "dielectric_dependent_pbe0": 5.315, "dielectric_dependent_pbe0_with_vibrations": 5.124}, "cations": {"Al": {"anions_around": 4.172, "median_bond_angstrom": 1.837}, "Hf": {"anions_around": 6.105, "median_bond_angstrom": 2.135}}, "largest_force_left_ev_angstrom": 0.022, "structure_from_learned_potential": {"lattice_angstrom": [[11.518, 0.0, 0.0], [0.0, 11.518, 0.0], [0.0, 0.0, 11.518]], "sites_fractional": [["O", 0.77, 0.0367, 0.5212], ["Al", 0.2152, 0.1998, 0.9512], ["Hf", 0.9491, 0.9229, 0.287], ["Al", 0.8781, 0.1931, 0.1989], ["Hf", 0.111, 0.7422, 0.0285], ["O", 0.2326, 0.4819, 0.5218], ["O", 0.1162, 0.7429, 0.8431], ["O", 0.2196, 0.1453, 0.0909], ["O", 0.1899, 0.3901, 0.1527], ["Al", 0.6512, 0.0831, 0.0792], ["N", 0.865, 0.3376, 0.8226], ["Al", 0.4815, 0.4993, 0.2565], ["O", 0.188, 0.6402, 0.3669], ["N", 0.5125, 0.9503, 0.4137], ["Hf", 0.7479, 0.2569, 0.9391], ["Al", 0.6718, 0.6869, 0.7136], ["O", 0.8851, 0.8713, 0.8848], ["Al", 0.7255, 0.4198, 0.1978], ["N", 0.4587, 0.1169, 0.6454], ["Hf", 0.7384, 0.6609, 0.3757], ["N", 0.4831, 0.3686, 0.8263], ["N", 0.5581, 0.6262, 0.3399], ["N", 0.5837, 0.2006, 0.9912], ["O", 0.8441, 0.0841, 0.3065], ["O", 0.0285, 0.2314, 0.2131], ["N", 0.5118, 0.4353, 0.5359], ["Hf", 0.3551, 0.3589, 0.4782], ["O", 0.9309, 0.447, 0.6049], ["Hf", 0.1091, 0.4477, 0.6512], ["N", 0.6884, 0.1707, 0.7873], ["O", 0.0799, 0.2923, 0.7239], ["O", 0.5489, 0.5932, 0.6964], ["Al", 0.0395, 0.6178, 0.3127], ["O", 0.4723, 0.996, 0.869], ["O", 0.8032, 0.1528, 0.0713], ["O", 0.4939, 0.762, 0.995], ["N", 0.5981, 0.3818, 0.2834], ["O", 0.1656, 0.8267, 0.5313], ["Al", 0.5379, 0.6025, 0.5347], ["Hf", 0.8981, 0.3982, 0.4371], ["O", 0.9221, 0.6346, 0.4211], ["O", 0.2896, 0.3072, 0.6446], ["Hf", 0.2881, 0.2553, 0.2229], ["Al", 0.5399, 0.2355, 0.2682], ["Al", 0.2716, 0.4745, 0.0524], ["Hf", 0.6872, 0.9765, 0.3739], ["Al", 0.1978, 0.9462, 0.4311], ["Al", 0.4771, 0.0015, 0.2588], ["Hf", 0.4516, 0.7729, 0.3487], ["O", 0.147, 0.0478, 0.7254], ["O", 0.7072, 0.4118, 0.6868], ["O", 0.3626, 0.4203, 0.3176], ["O", 0.4133, 0.695, 0.5129], ["Al", 0.5572, 0.4402, 0.7007], ["O", 0.2886, 0.8491, 0.3507], ["N", 0.6074, 0.0923, 0.2346], ["Al", 0.3899, 0.665, 0.059], ["Al", 0.6038, 0.8109, 0.0914], ["O", 0.3568, 0.7004, 0.2084], ["O", 0.9044, 0.8264, 0.6545], ["N", 0.9768, 0.2365, 0.4575], ["N", 0.7981, 0.6186, 0.7964], ["Al", 0.5626, 0.8807, 0.8881], ["Al", 0.3253, 0.3639, 0.7945], ["O", 0.9618, 0.4256, 0.0543], ["Al", 0.0419, 0.1456, 0.7628], ["Al", 0.4447, 0.073, 0.4946], ["N", 0.0458, 0.5162, 0.8094], ["N", 0.4304, 0.5075, 0.093], ["O", 0.6315, 0.815, 0.7759], ["O", 0.5278, 0.862, 0.2109], ["Hf", 0.5133, 0.1494, 0.8146], ["O", 0.3188, 0.1905, 0.8384], ["Hf", 0.8098, 0.5789, 0.0264], ["O", 0.6769, 0.6841, 0.5461], ["Al", 0.8121, 0.8716, 0.0156], ["Al", 0.8864, 0.9752, 0.6079], ["N", 0.2473, 0.6197, 0.987], ["Hf", 0.9389, 0.7338, 0.8093], ["Hf", 0.2837, 0.1305, 0.6652], ["O", 0.3436, 0.0649, 0.2395], ["O", 0.086, 0.6363, 0.6084], ["Al", 0.0835, 0.1788, 0.3598], ["O", 0.0145, 0.464, 0.3116], ["Al", 0.2098, 0.0102, 0.1795], ["Al", 0.8411, 0.4793, 0.7352], ["O", 0.0991, 0.6464, 0.1732], ["Al", 0.0362, 0.3855, 0.1831], ["N", 0.7789, 0.8358, 0.3371], ["Al", 0.1819, 0.601, 0.8403], ["O", 0.8331, 0.3275, 0.2516], ["O", 0.239, 0.3629, 0.9383], ["N", 0.1115, 0.0265, 0.3128], ["O", 0.4567, 0.2077, 0.4014], ["Al", 0.2104, 0.7554, 0.2482], ["O", 0.2181, 0.253, 0.3815], ["O", 0.9476, 0.6749, 0.9886], ["Hf", 0.2419, 0.6599, 0.5231], ["O", 0.9132, 0.9067, 0.1234], ["O", 0.067, 0.1883, 0.9127], ["O", 0.7482, 0.4897, 0.429], ["N", 0.7453, 0.2722, 0.493], ["Hf", 0.9998, 0.7684, 0.5151], ["O", 0.9126, 0.1028, 0.6916], ["N", 0.6976, 0.4196, 0.029], ["Al", 0.6389, 0.3821, 0.4453], ["O", 0.7315, 0.731, 0.0562], ["O", 0.2866, 0.0476, 0.5052], ["Al", 0.8425, 0.1583, 0.446], ["O", 0.0434, 0.7859, 0.33], ["O", 0.2651, 0.5075, 0.75], ["O", 0.7861, 0.5635, 0.2018], ["Hf", 0.7864, 0.2453, 0.6753], ["O", 0.9705, 0.9439, 0.4824], ["Hf", 0.5236, 0.3701, 0.0066], ["Hf", 0.0189, 0.3684, 0.8964], ["N", 0.1895, 0.8653, 0.1218], ["O", 0.4402, 0.2725, 0.151], ["N", 0.6639, 0.9378, 0.0154]]}, "structure_after_r2scan": {"lattice_angstrom": [[11.845, -0.199, -0.171], [-0.199, 11.256, -0.041], [-0.171, -0.041, 11.301]], "sites_fractional": [["O", 0.755, 0.0254, 0.5122], ["Al", 0.2336, 0.1832, 0.9526], ["Hf", 0.9476, 0.9178, 0.3017], ["Al", 0.8742, 0.1981, 0.2049], ["Hf", 0.1098, 0.7157, 0.041], ["O", 0.2378, 0.4616, 0.5341], ["O", 0.1051, 0.73, 0.8504], ["O", 0.2092, 0.1386, 0.0987], ["O", 0.2023, 0.3749, 0.1655], ["Al", 0.6455, 0.0983, 0.0646], ["N", 0.8605, 0.3652, 0.8403], ["Al", 0.4805, 0.4953, 0.2668], ["O", 0.184, 0.6352, 0.3893], ["N", 0.513, 0.9562, 0.404], ["Hf", 0.7439, 0.2807, 0.9406], ["Al", 0.6921, 0.7177, 0.6963], ["O", 0.8916, 0.8891, 0.8992], ["Al", 0.7205, 0.4262, 0.1992], ["N", 0.4415, 0.1953, 0.6111], ["Hf", 0.7327, 0.6637, 0.3624], ["N", 0.4717, 0.3882, 0.8188], ["N", 0.5543, 0.6321, 0.3459], ["N", 0.5775, 0.2129, 0.97], ["O", 0.8367, 0.0871, 0.3111], ["O", 0.0222, 0.2203, 0.2313], ["N", 0.515, 0.4471, 0.5391], ["Hf", 0.364, 0.3457, 0.4979], ["O", 0.9085, 0.447, 0.619], ["Hf", 0.0914, 0.4218, 0.6411], ["N", 0.7065, 0.1614, 0.7861], ["O", 0.0066, 0.2695, 0.7129], ["O", 0.5671, 0.6223, 0.6941], ["Al", 0.0436, 0.6026, 0.3247], ["O", 0.5229, 0.0107, 0.7787], ["O", 0.7936, 0.1726, 0.0711], ["O", 0.4824, 0.7394, 0.9871], ["N", 0.5984, 0.3843, 0.2868], ["O", 0.1676, 0.8149, 0.5503], ["Al", 0.5434, 0.6169, 0.5253], ["Hf", 0.8869, 0.4063, 0.4348], ["O", 0.9248, 0.6121, 0.4258], ["O", 0.2464, 0.3067, 0.6865], ["Hf", 0.2989, 0.24, 0.2412], ["Al", 0.5384, 0.239, 0.2557], ["Al", 0.276, 0.4607, 0.0623], ["Hf", 0.6843, 0.9755, 0.3537], ["Al", 0.2055, 0.9369, 0.4524], ["Al", 0.4748, 0.0038, 0.246], ["Hf", 0.4463, 0.7788, 0.3472], ["O", 0.1337, 0.0526, 0.6624], ["O", 0.6924, 0.4055, 0.705], ["O", 0.3704, 0.4077, 0.3321], ["O", 0.4123, 0.6963, 0.5114], ["Al", 0.556, 0.464, 0.7031], ["O", 0.2858, 0.8463, 0.3603], ["N", 0.6027, 0.0984, 0.2184], ["Al", 0.3865, 0.6585, 0.0659], ["Al", 0.5847, 0.8312, 0.0478], ["O", 0.3482, 0.6994, 0.214], ["O", 0.9109, 0.7966, 0.6602], ["N", 0.9702, 0.2405, 0.4726], ["N", 0.7895, 0.633, 0.8076], ["Al", 0.6657, 0.9899, 0.8134], ["Al", 0.318, 0.4073, 0.7945], ["O", 0.9855, 0.3861, 0.0584], ["Al", 0.0333, 0.1185, 0.741], ["Al", 0.4446, 0.0806, 0.4872], ["N", 0.101, 0.4705, 0.8123], ["N", 0.4278, 0.5034, 0.1057], ["O", 0.7186, 0.8789, 0.715], ["O", 0.526, 0.868, 0.1894], ["Hf", 0.5273, 0.1812, 0.7836], ["O", 0.3317, 0.1334, 0.8493], ["Hf", 0.7815, 0.6017, 0.0158], ["O", 0.6853, 0.7024, 0.5371], ["Al", 0.8091, 0.8965, 0.0238], ["Al", 0.842, 0.9385, 0.6147], ["N", 0.2459, 0.6069, 0.9937], ["Hf", 0.9355, 0.7467, 0.8274], ["Hf", 0.284, 0.1292, 0.679], ["O", 0.3379, 0.0504, 0.2368], ["O", 0.0869, 0.6077, 0.6134], ["Al", 0.0798, 0.1764, 0.3802], ["O", 0.0226, 0.4464, 0.323], ["Al", 0.1968, 0.001, 0.1908], ["Al", 0.8179, 0.4882, 0.7409], ["O", 0.1037, 0.6199, 0.185], ["Al", 0.0566, 0.3711, 0.193], ["N", 0.7726, 0.8352, 0.3202], ["Al", 0.1919, 0.6042, 0.8378], ["O", 0.8256, 0.3345, 0.2572], ["O", 0.2724, 0.3473, 0.9428], ["N", 0.1114, 0.0187, 0.338], ["O", 0.4462, 0.2015, 0.3762], ["Al", 0.2081, 0.7439, 0.2634], ["O", 0.2198, 0.2418, 0.4008], ["O", 0.9385, 0.6652, 0.0011], ["Hf", 0.2509, 0.6414, 0.5523], ["O", 0.9025, 0.9409, 0.1356], ["O", 0.0939, 0.1688, 0.8859], ["O", 0.7415, 0.4948, 0.4366], ["N", 0.748, 0.2734, 0.5038], ["Hf", 0.0084, 0.7515, 0.5231], ["O", 0.8963, 0.0702, 0.694], ["N", 0.6839, 0.4337, 0.03], ["Al", 0.6383, 0.3814, 0.4565], ["O", 0.721, 0.7569, 0.0477], ["O", 0.3101, 0.0235, 0.528], ["Al", 0.8374, 0.1531, 0.4557], ["O", 0.0354, 0.7728, 0.334], ["O", 0.2967, 0.5615, 0.7396], ["O", 0.7762, 0.5755, 0.2005], ["Hf", 0.8206, 0.251, 0.6791], ["O", 0.9393, 0.916, 0.4892], ["Hf", 0.5106, 0.3771, 0.0017], ["Hf", 0.0231, 0.3401, 0.8961], ["N", 0.1702, 0.8515, 0.1348], ["O", 0.4341, 0.2662, 0.1407], ["N", 0.6685, 0.9612, 0.9821]]}, "run_times": ["r²SCAN and HSE06 on the channel's crystal in our DFT code (4 atoms): 11 s on 16 vCPUs (Intel Xeon).", "melt, quench and vibrations of the glass with PET-MAD, 6 runs (119 atoms): 1,977 to 2,906 s each on 4 vCPUs (AMD EPYC).", "r²SCAN relaxation of the glass in our DFT code, 6 runs (119 atoms): 274 to 944 s each on 16 vCPUs (Intel Xeon).", "levels of the glass in our DFT code, once with HSE06 and twice with dielectric-dependent PBE0, 6 runs (119 atoms): 588 to 888 s each on 16 vCPUs (Intel Xeon).", "melt and quench of the insulator on the channel with PET-MAD, 10 runs (300 atoms): 1,550 to 3,020 s each on 16 vCPUs (AMD EPYC).", "r²SCAN relaxation of the stack in our DFT code, 10 runs (390 atoms): 512 to 1,685 s each on 16 vCPUs (Intel Xeon)."]}